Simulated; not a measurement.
{"material": "amorphous In₇₈Sn₁₂W₁₀ oxide", "family": "amorphous oxide semiconductors", "design": {"base": "In", "second": "Sn", "second_percent": 12, "third": "W", "third_percent": 10, "fourth": null, "fourth_percent": 0}, "nominal_atomic_percent": {"In": 28.78, "O": 63.1, "Sn": 4.43, "W": 3.69}, "method": "One cell of this glass, which learned potentials quenched from the melt and DFT then relaxed. One cell's values scatter about the glass's. Springs kept the hot anions from pairing. So fast a quench leaves more disorder than a real glass has, and the composition may really crystallise or unmix. VASP then calculated the cells in r²SCAN+rVV10 at one k-point, without spin. A cell counts as relaxed if no force is over 0.15 eV/Å. A learned potential proposes how the ions follow a strain or a field, and directions in which it slides are pinned. That can leave one cell's modulus a fifth too high. The moduli are Voigt's averages, an upper bound. Neighbours are counted within 1.32 times the cation's usual distance to its three nearest anions, and their means are over the cations. The mean bond length averages each kind of bond's median. The formation energy is from the elements' crystals and molecules, whose runs had their own cutoff and k-meshes, with no correction. The electrons' responses are plain r²SCAN's. ε∞ is from our DFT code, by perturbation theory on a 3×3×3 mesh, with the cells as VASP had relaxed them. The ions' part of κ is VASP's, with Born charges from a finite field at one k-point. The spectrum is VASP's, of independent electrons on a 3×3×3 mesh, with the empty bands raised by HSE06's shift. Tauc's line is fitted where α is 30,000 to 200,000 per cm, and no gap is given where it ends well below the cells' lowest transitions. The index is at 633 nm, from our DFT code's ε∞, with that spectrum's dispersion.", "check_against_measurements": {"summary": "Against measurements on dense films and bulk glasses of oxides and oxynitrides, this method's mean error, and its root-mean-square error in a change, were: density 1% low and 5% (45 cases); Young's modulus 18% low and 21% (29 cases); index 1% high and 3% (34 cases); dielectric constant κ 3% low and 37% (76 cases); Tauc gap 13% low and 23% (31 cases, and 1 with no value). Over amorphous materials of all sorts, they were 1% high and 2% for 50 bond lengths, and 1% high and 13% for 53 coordination numbers. No formation energy or thermal conductivity was compared. Those cases had ε∞ from VASP's finite field at one k-point, so the index and κ with our DFT code's ε∞ haven't been compared with measurements.", "properties": {"density": {"bar": "met", "least_change_taken_as_resolved": "12%"}, "Young's modulus": {"bar": "missed, with an error in a change of 21% (23% among films), against a bar of 11% and 64% for predicting no change", "least_change_taken_as_resolved": "26%"}, "refractive index": {"bar": "missed, with an error in a change of 4.1% among films, against a bar of 3.5% and 19% for predicting no change", "least_change_taken_as_resolved": "7%"}, "dielectric constant κ": {"bar": "missed, with an error in a change of 37% (45% among films), against a bar of 15% and 90% for predicting no change", "least_change_taken_as_resolved": "57%"}, "mean bond length": {"bar": "missed, with an error in a change of 2.7% among films, against a bar of 2% and 22% for predicting no change", "least_change_taken_as_resolved": "4%"}, "mean coordination number": {"bar": "missed, with an error in a change of 13% (15% among films), against a bar of 10% and 69% for predicting no change", "least_change_taken_as_resolved": "17%"}}}, "atoms_in_the_cell": {"In": 30, "O": 65, "Sn": 4, "W": 4}, "density_g_per_cm3": 6.996, "youngs_modulus_gpa": 106.26, "mean_coordination": 5.658, "mean_bond_length_angstrom": 2.125, "formation_energy_ev_per_atom": -1.858, "static_dielectric_constant": 17.46, "refractive_index": 2.171, "tauc_gap_ev": 2.87, "bulk_modulus_gpa": 107.612, "shear_modulus_gpa": 39.785, "electronic_dielectric_constant": 4.468, "hse06_gap_between_levels_at_gamma_ev": 2.691, "failures": [], "structure_from_the_learned_potential": {"cubic_cell_side_angstrom": 11.072, "positions_angstrom": {"In": [[4.721, 1.021, 0.06], [8.126, 8.981, 2.58], [6.378, 2.85, 5.327], [0.609, 5.943, 5.161], [0.549, 7.003, 1.817], [3.597, 6.687, 3.046], [9.941, 4.179, 2.241], [4.342, 5.797, 6.087], [10.563, 2.977, 7.091], [10.182, 10.841, 7.513], [8.603, 8.078, 8.982], [2.008, 3.955, 0.667], [3.306, 6.889, 10.876], [7.829, 5.423, 6.849], [7.993, 10.809, 10.464], [4.822, 8.831, 8.749], [5.877, 0.26, 3.311], [2.566, 3.392, 5.388], [10.141, 5.135, 9.803], [1.324, 1.332, 2.828], [10.651, 1.939, 10.824], [2.941, 9.691, 1.458], [4.749, 3.911, 8.719], [7.008, 5.824, 3.271], [6.937, 5.636, 0.13], [1.145, 9.629, 4.534], [3.345, 0.056, 6.127], [5.875, 8.641, 0.512], [1.21, 8.381, 8.027], [6.465, 0.401, 7.132]], "O": [[0.051, 1.339, 8.631], [8.729, 3.738, 7.739], [3.03, 4.935, 9.934], [6.157, 2.332, 3.131], [7.449, 4.635, 4.938], [10.763, 0.022, 3.657], [2.098, 10.783, 9.225], [4.132, 7.984, 1.51], [7.901, 7.572, 7.021], [5.412, 6.874, 4.463], [1.955, 8.338, 3.064], [4.931, 7.736, 6.833], [8.313, 0.631, 8.402], [2.738, 5.684, 4.635], [10.406, 1.215, 5.994], [7.865, 1.363, 5.616], [8.035, 4.758, 1.765], [2.301, 1.761, 7.046], [9.244, 9.915, 5.614], [1.56, 2.332, 10.387], [3.821, 1.944, 9.315], [4.619, 10.64, 7.735], [6.167, 2.459, 7.623], [9.147, 3.223, 10.353], [10.084, 8.594, 1.941], [2.417, 5.861, 1.456], [5.835, 5.156, 7.373], [10.166, 8.742, 7.628], [5.389, 6.948, 10.364], [6.628, 9.646, 6.088], [6.054, 9.206, 3.521], [3.005, 7.755, 9.002], [8.244, 7.641, 4.289], [8.385, 6.182, 9.705], [7.09, 10.16, 1.172], [1.346, 8.448, 0.375], [0.462, 6.705, 9.248], [9.708, 9.477, 10.073], [2.575, 2.99, 3.297], [0.596, 3.864, 5.6], [10.845, 5.728, 3.273], [5.125, 5.208, 2.35], [2.263, 0.314, 4.342], [5.19, 0.9, 5.315], [6.878, 9.172, 9.489], [1.341, 11.037, 1.222], [1.42, 9.985, 6.661], [6.357, 4.014, 10.018], [9.439, 2.461, 3.599], [4.246, 0.255, 1.993], [10.972, 8.02, 4.995], [1.737, 6.717, 6.807], [3.19, 4.383, 7.293], [0.449, 4.068, 8.587], [8.071, 10.995, 3.438], [7.14, 7.284, 1.626], [9.801, 6.241, 6.236], [4.373, 9.968, 10.696], [11.055, 5.164, 0.591], [4.574, 3.808, 4.897], [9.695, 0.387, 0.604], [3.826, 9.334, 4.999], [0.348, 2.761, 1.616], [6.639, 1.319, 10.369], [3.896, 2.896, 0.896]], "Sn": [[1.834, 5.491, 8.375], [4.508, 3.352, 2.759], [7.6, 2.659, 9.126], [10.903, 9.806, 0.592]], "W": [[5.44, 8.652, 5.231], [9.281, 0.915, 4.423], [2.112, 1.392, 8.86], [9.26, 8.069, 5.75]]}}, "structure_relaxed_by_dft": {"cubic_cell_side_angstrom": 11.057, "positions_angstrom": {"In": [[4.713, 1.037, 0.052], [8.119, 8.972, 2.584], [6.365, 2.85, 5.317], [0.609, 5.947, 5.14], [0.538, 6.978, 1.798], [3.593, 6.694, 3.038], [9.915, 4.158, 2.229], [4.295, 5.818, 6.095], [10.538, 2.979, 7.065], [10.21, 10.823, 7.478], [8.598, 8.046, 8.982], [2.01, 3.948, 0.674], [3.3, 6.873, 10.854], [7.805, 5.412, 6.85], [7.992, 10.79, 10.445], [4.809, 8.841, 8.745], [5.858, 0.262, 3.294], [2.569, 3.371, 5.368], [10.108, 5.096, 9.785], [1.328, 1.325, 2.825], [10.641, 1.911, 10.837], [2.946, 9.678, 1.425], [4.74, 3.9, 8.7], [7.011, 5.825, 3.283], [6.897, 5.608, 0.156], [1.148, 9.612, 4.53], [3.352, 0.074, 6.125], [5.881, 8.616, 0.502], [1.201, 8.37, 8.033], [6.486, 0.393, 7.12]], "O": [[0.058, 1.33, 8.63], [8.73, 3.759, 7.766], [3.008, 4.934, 9.917], [6.16, 2.331, 3.11], [7.459, 4.623, 4.936], [10.748, 0.002, 3.637], [2.107, 10.768, 9.241], [4.138, 7.974, 1.497], [7.877, 7.553, 7.017], [5.397, 6.865, 4.467], [1.95, 8.332, 3.05], [4.939, 7.745, 6.836], [8.326, 0.629, 8.39], [2.722, 5.682, 4.615], [10.427, 1.222, 5.965], [7.875, 1.376, 5.623], [8.004, 4.723, 1.775], [2.301, 1.76, 7.03], [9.241, 9.924, 5.608], [1.567, 2.319, 10.399], [3.814, 1.955, 9.296], [4.628, 10.642, 7.726], [6.169, 2.452, 7.616], [9.133, 3.198, 10.366], [10.068, 8.564, 1.922], [2.411, 5.852, 1.461], [5.807, 5.154, 7.348], [10.138, 8.71, 7.608], [5.381, 6.923, 10.339], [6.649, 9.647, 6.051], [6.001, 9.19, 3.495], [2.996, 7.775, 8.997], [8.206, 7.645, 4.295], [8.36, 6.163, 9.723], [7.084, 10.144, 1.166], [1.346, 8.42, 0.349], [0.42, 6.683, 9.207], [9.726, 9.464, 10.039], [2.581, 2.983, 3.274], [0.604, 3.882, 5.601], [10.806, 5.719, 3.26], [5.137, 5.223, 2.318], [2.25, 0.337, 4.362], [5.19, 0.907, 5.3], [6.878, 9.162, 9.466], [1.339, 11.022, 1.208], [1.371, 9.986, 6.672], [6.345, 4.005, 10.001], [9.423, 2.448, 3.581], [4.215, 0.272, 1.989], [10.944, 8.009, 4.987], [1.755, 6.719, 6.798], [3.175, 4.368, 7.277], [0.455, 4.026, 8.578], [8.044, 10.966, 3.449], [7.15, 7.273, 1.626], [9.785, 6.232, 6.233], [4.377, 9.963, 10.684], [11.039, 5.14, 0.583], [4.575, 3.825, 4.875], [9.668, 0.365, 0.631], [3.802, 9.32, 5.019], [0.348, 2.748, 1.632], [6.637, 1.313, 10.365], [3.918, 2.918, 0.874]], "Sn": [[1.811, 5.467, 8.354], [4.517, 3.367, 2.743], [7.595, 2.648, 9.129], [10.895, 9.783, 0.588]], "W": [[5.436, 8.646, 5.222], [9.271, 0.902, 4.418], [2.095, 1.396, 8.853], [9.24, 8.069, 5.764]]}}, "run_times": ["r²SCAN response to a field in our DFT code, 4 runs (97 to 103 atoms): 34 to 41 s each on one H100."]}